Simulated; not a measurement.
{"formula": "Ba4Zn3F14", "space_group": "P-62m", "property": "relaxed structure and formation energy", "method": {"name": "r²SCAN", "program": "dft", "known_error": "On oxides and halides in our tests, it missed measured formation enthalpies by 0.07 eV per atom and volumes by 1% on average. Its competing phases and elements may have used any of our builds. Put on one zero, their energies agreed within 0.13 meV per atom in nine of ten, but about one magnetic run in fifty ended in another state."}, "notes": ["The hull is built from a list of measured and predicted phases of these elements, in the same method. Most of those were relaxed by a learned potential and then loosely by DFT, which in a few left the potential's cell as it was.", "A label such as Ba1 counts that element's sites, in the structure's order.", "The formation energy is relative to bcc Ba, hcp Zn and F₂ molecules.", "Our list of phases has no other structure of this formula, so none was compared.", "The gap of a halide in r²SCAN is typically 25 to 35% too narrow, by our tests."], "caution": "Some of these results are doubtful; see the notes after them.", "values": {"formation_energy_eV_per_atom": -3.505, "energy_above_hull_meV_per_atom": 16, "cohesive_energy_eV_per_atom": 4.69, "band_gap_eV": 5.71, "gap_is_direct": false, "least_direct_gap_eV": 5.72, "density_g_per_cm3": 5.19, "volume_Å3_per_atom": 15.4, "magnetic_order": "none", "dimensions_of_bonding": 3, "is_polar": false, "nearest_neighbours_Å": {"Zn–F": 1.95, "Ba–F": 2.6}, "neighbours": {"Ba1": "9 F (3 at 2.62 and 6 at 2.85 Å)", "Ba2": "9 F (3 at 2.60, 3 at 2.63 and 3 at 2.80 Å) [BaF₉ tricapped trigonal prism]", "Zn": "5 F (2 at 1.95, 1 at 1.97 and 2 at 2.06 Å)", "F1": "3 Zn at 2.06 Å", "F2": "4 Ba (2 at 2.62 and 2 at 2.63 Å)", "F3": "1 Zn at 1.97 Å and 2 Ba at 2.60 Å", "F4": "1 Zn at 1.95 Å and 3 Ba (1 at 2.80 and 2 at 2.85 Å)"}, "shortest_distances_of_other_pairs_Å": {"Zn–Zn": 3.56, "Ba–Ba": 3.61, "Ba–Zn": 3.86}, "lowest_mixture_of_other_formulas": [{"formula": "Ba6Zn7F26", "space_group": "C2/m", "share_of_atoms": 0.796, "formation_energy_eV_per_atom": -3.351, "structure_is_from": "the Materials Project"}, {"formula": "BaF2", "space_group": "Fm-3m", "share_of_atoms": 0.204, "formation_energy_eV_per_atom": -4.183, "structure_is_from": "the Materials Project"}], "energy_above_that_mixture_meV_per_atom": 16}, "structure": {"cell": {"a": 7.09, "c": 7.428}, "sites": [["Ba", "2c", "1/3", "2/3", 0], ["Ba", "2e", 0, 0, 0.2431], ["Zn", "3g", 0.4729, 0, 0.5], ["F", "2d", "1/3", "2/3", 0.5], ["F", "3f", 0.73, 0, 0], ["F", "3g", 0.7503, 0, 0.5], ["F", "6i", 0.3947, 0, 0.2477]], "relaxed_in": "r²SCAN", "before_relaxation": {"source": "a guess, made by putting other elements into another crystal's structure, and relaxing or resizing it with learned potentials", "space_group": "P-62m", "cell": {"a": 7.079, "c": 7.451}, "sites": [["Ba", "2c", "1/3", "2/3", 0], ["Ba", "2e", 0, 0, 0.2428], ["Zn", "3g", 0.4718, 0, 0.5], ["F", "2d", "1/3", "2/3", 0.5], ["F", "3f", 0.7296, 0, 0], ["F", "3g", 0.7506, 0, 0.5], ["F", "6i", 0.3944, 0, 0.2482]]}}, "notes_on_the_results": {"notes": ["A learned potential took the relaxation's first steps, and DFT finished it. Its relaxation looked for no distortion of lower symmetry, except any that an order of spins or orbitals brings. A separate calculation of its harmonic phonons, in the same method, gave an imaginary mode. That may mean that the crystal would distort at 0 K. These values are for the structure as given.", "Through its 9 F, Ba1 shares faces with 3 Ba, edges with 6 Ba, and corners with 6 Zn. Through its 9 F, Ba2 shares faces with 2 Ba, edges with 6 Ba, and corners with 6 Zn. Through its 5 F, Zn shares corners with 8 Ba and 4 Zn (Zn–F–Zn 120°).", "The relaxed crystal is itself among the listed phases, one built by analogy.", "No moments survive from a start with parallel spins.", "The band gap is indirect, from L to Γ. The least direct gap lies at Γ."]}, "run_times": {"relaxation_and_ground_state": ["The learned potential PET-MAD, first guess at the structure, which DFT may not use (21 atoms): 10 s on 4 vCPUs (Intel Xeon).", "r²SCAN single point, 2 runs (21 atoms): 25 s (48 k-points, spin-polarised) and 33 s (135 k-points) on 4 vCPUs (AMD EPYC).", "r²SCAN relaxation (21 atoms, 48 k-points, 5 steps): 24 s on 4 vCPUs (AMD EPYC).", "r²SCAN single point with band energies (21 atoms, 48 k-points, bands at 29 k-points): 11 s on 16 vCPUs (AMD EPYC).", "r²SCAN single point with band energies (21 atoms, 48 k-points, bands at 8 k-points): 18 s on 4 vCPUs (AMD EPYC).", "Together these used 10 vCPU-minutes."]}}